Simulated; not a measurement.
{"formula": "RbWCl6", "space_group": "C2/c", "property": "Bader charges", "method": {"name": "r²SCAN+U+rVV10 (U = 3 eV on W), with Bader's analysis of the density", "program": "our DFT code", "known_error": "In our tests on over 100 crystals, our DFT code's and VASP's mean charges of an element differed by 0.01 e in the median, and by about 0.3 e at most, in perchlorates, where our DFT code's match a calculation with all the electrons."}, "notes": ["A Bader charge is not an oxidation state: in a salt it's usually smaller, and in an alloy it also counts how the atoms share the space.", "Our own script averages the atoms' charges, and gives any maximum of the density on a bond between two like atoms of a non-metal or metalloid to those atoms.", "The values leave out spin–orbit coupling.", "The remaining notes are on the crystal's structure and ground state.", "The magnetic orders were compared without spin–orbit coupling, which is strong on W, and can change which is lowest.", "r²SCAN+U+rVV10 can choose the wrong magnetic order, or give one to a crystal that really has none.", "A U can give moments to a compound with one d electron that really has none, as it does the metal SrVO₃, and VO₂, whose ions really pair."], "caution": "The crystal's structure or ground state is in some doubt; see the notes after the results.", "values": {"mean_charges_e": {"Rb": 0.89, "W": 2.38, "Cl": -0.55}, "mean_basin_volumes_Å3": {"Rb": 27.4, "W": 11.6, "Cl": 28.6}}, "structure": {"cell": {"a": 11.672, "b": 6.167, "c": 11.938, "beta": 101.61}, "sites": [["Rb", "4e", 0, 0.0956, 0.25], ["W", "4c", 0.25, 0.25, 0], ["Cl", "8f", 0.0783, 0.4003, 0.8962], ["Cl", "8f", 0.1475, 0.0613, 0.535], ["Cl", "8f", 0.2126, 0.4101, 0.1678]], "relaxed_in": "r²SCAN+U+rVV10 (U = 3 eV on W)", "starting_structure": "a calculated one from the Materials Project"}, "ground_state": {"method": "r²SCAN+U+rVV10", "program": "our DFT code", "energy_above_hull_meV_per_atom": 0, "magnetic_order": "antiferromagnetic", "kind_of_order_is_decided_in_this_method": false}, "notes_on_the_results": {"notes": ["The remaining notes are on the crystal's structure and ground state.", "The magnetic order is undecided, since the lowest states are too close to rank with confidence.", "The gap depends on the order: in r²SCAN+U+rVV10 and on the same k-points, another state, with a net moment of 1.0 μB per formula unit, has a gap that is 0.16 eV narrower.", "The gap in r²SCAN+U+rVV10 may be too narrow, but a U on Mo or W can also open a gap in a crystal that is really a metal."]}, "run_times": {"this_property": ["Our DFT code, r²SCAN+U+rVV10 single point with Bader charges (16 atoms, 98 k-points, spin-polarised): 92 s on 16 vCPUs (Intel Xeon)."]}}